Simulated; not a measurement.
{"formula": "V6MnFe", "space_group": "Pm-3", "property": "Bader charges", "method": {"name": "r²SCAN, with Bader's analysis of the density", "program": "our DFT code", "known_error": "In our tests on over 100 crystals, our DFT code's and VASP's mean charges of an element differed by 0.01 e in the median, and by about 0.3 e at most, in perchlorates, where our DFT code's match a calculation with all the electrons."}, "notes": ["A Bader charge is not an oxidation state: in a salt it's usually smaller, and in an alloy it also counts how the atoms share the space.", "Our own script averages the atoms' charges, and gives any maximum of the density on a bond between two like atoms of a non-metal or metalloid to those atoms.", "Electrons between the atoms, as in an electride, count as an atom's unless the density has a maximum there.", "The remaining notes are on the crystal's structure and ground state.", "r²SCAN puts the magnetic metals Cr, Fe and Co too low in energy beside many of their compounds, so one that has been made can seem unstable, most of all where that element is among its competing phases.", "r²SCAN can give a metal moments that are too large, or that the real one lacks, and can choose the wrong order."], "values": {"mean_charges_e": {"V": 0.41, "Mn": -1.1, "Fe": -1.38}, "mean_basin_volumes_Å3": {"V": 11.7, "Mn": 15.9, "Fe": 16.4}}, "structure": {"cell": {"a": 4.684}, "sites": [["V", "6f", 0.2514, 0, 0.5], ["Mn", "1a", 0, 0, 0], ["Fe", "1b", 0.5, 0.5, 0.5]], "relaxed_in": "r²SCAN", "starting_structure": "a guess, made by putting other elements into another crystal's structure, and relaxing or resizing it with learned potentials"}, "ground_state": {"method": "r²SCAN", "program": "our DFT code", "energy_above_hull_meV_per_atom": 41, "magnetic_order": "ferrimagnetic"}, "notes_on_the_results": {"notes": ["The remaining notes are on the crystal's structure and ground state.", "Another structure of this formula, one from OQMD in space group P4/mmm, lies 8 meV per atom below the crystal."]}, "run_times": {"this_property": ["Our DFT code, r²SCAN single point with Bader charges (8 atoms, 864 k-points, spin-polarised): 65 s on 4 vCPUs (Intel Xeon)."]}}